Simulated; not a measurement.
{"formula": "HoScS3", "space_group": "Pnma", "property": "effective masses", "method": {"name": "r²SCAN without spin–orbit coupling or phonons, as the bare bands' conductivity masses, averaged over each edge's carriers at 300 K", "program": "Our DFT code and BoltzTraP2 26.3.1", "known_error": "We have no test with 4f electrons in the core, and in our tests against HSE06 with spin–orbit coupling, r²SCAN's mean masses were 8% off for the electrons of 12 semiconductors and 13% off for the holes of nine, which were mostly too light."}, "notes": ["A carrier's mass is the harmonic mean over directions.", "The distance to the next band is the least at one k-point, among the states within 0.1 eV of the edge.", "Real 4f levels, which are left out, can lie within the gap, and then take the place of a band edge.", "Coordinates of k are in the reciprocal axes of the conventional cell.", "The remaining notes are on the crystal's structure and ground state.", "Ho is calculated as trivalent, with its 4f electrons held in the core, so their moment and levels are left out. Its PAW file is pslibrary's, regenerated with an added f projector that was set by agreement with VASP.", "The gap in r²SCAN is usually too narrow, but the 4f levels that are left out, above all Pr's and Tb's, can really lie inside a wide gap, and make the real one narrower still."], "structure": {"cell": {"a": 6.975, "b": 9.511, "c": 6.353}, "sites": [["Ho", "4c", 0.1008, 0.25, 0.4585], ["Sc", "4a", 0, 0, 0], ["S", "4c", 0.4504, 0.25, 0.6467], ["S", "8d", 0.1843, 0.5722, 0.6761]], "relaxed_in": "r²SCAN", "starting_structure": "a calculated one from the Materials Project"}, "values": {"electron_mass_mₑ": 1.2, "electron_masses_by_direction_mₑ": {"along c": 0.84, "along b": 1.2, "along a": 2.0}, "electron_density_of_states_mass_mₑ": 2.1, "effective_density_of_conduction_states_at_300_K_per_cm3": 7.6e+19, "conduction_bottom_at": "zone-boundary point k = (0.5, 0, 0.5)", "distance_to_the_next_conduction_band_eV": 0.0, "hole_mass_mₑ": 0.64, "hole_masses_by_direction_mₑ": {"along b": 0.29, "along c": 1.4, "along a": 2.1}, "hole_density_of_states_mass_mₑ": 0.87, "effective_density_of_valence_states_at_300_K_per_cm3": 2e+19, "valence_top_at": "Γ", "distance_to_the_next_valence_band_eV": 0.1}, "ground_state": {"method": "r²SCAN", "program": "our DFT code", "energy_above_hull_meV_per_atom": 9, "magnetic_order_without_4f_moments": "none"}, "notes_on_the_results": {"notes": ["Two bands meet at the conduction bottom.", "The remaining notes are on the crystal's structure and ground state.", "The crystal's relaxation began in space group Pna2_1 with 20 atoms in the primitive cell, and ended within 0.03 Å of the higher symmetry of space group Pnma."]}, "run_times": {"this_property": ["Our DFT code, r²SCAN single point with band energies, 6 runs (20 atoms, 24 k-points): from 10 s (bands at 36 k-points) to 31 s (bands at 320 k-points) on 16 vCPUs (AMD EPYC), summing to 2.2 min.", "BoltzTraP2, band interpolation and Boltzmann transport (20 atoms, 7 bands, 630 irreducible k-points): 17 s on 4 vCPUs (AMD EPYC).", "Together these used 36 vCPU-minutes."]}}